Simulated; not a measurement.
{"material": "amorphous Nb₀.₈Y₀.₂O₂.₃ on GaN", "family": "amorphous insulators on GaN and silicon carbide", "design": {"channel": "GaN", "host": "Nb", "guest": "Y", "share": 0.2, "nitrogen": 0}, "what": "one periodic stack of amorphous Nb₀.₈Y₀.₂O₂.₃ and GaN(0001), with two interfaces", "formula": "Ga120Nb24Y6H18N120O78", "method": "Quenched from the melt with the learned potential PET-MAD, and partly relaxed in r²SCAN with the channel's inner planes held. The barriers use this stack's line-up, HSE06 edges for the channel, and dielectric-dependent PBE0 edges for the vibrating glass. The channel is two mirrored halves, whose backs are capped with hydrogen and face each other across a gap.", "check_against_measurements": {"summary": "Barriers for holes were compared with 18 photoemission values from three groups, mostly of simple oxides on GaN. A change of insulator within one group's values was 0.63 eV off, against 1.03 eV for predicting no change, but among the metal oxides alone it was hardly better than predicting no change. Barriers for electrons failed the same check (1.6 eV off, no better than no change), and oxynitrides, the interface's own dipole and the other properties are unchecked.", "properties": {"barrier for holes": {"bar": "missed, with an error in a change of 0.63 eV, where 0.5 was allowed and predicting no change gives 1.03", "least_change_taken_as_resolved": "0.65 eV"}}, "failed": {"barrier for electrons": "an error in a change of 1.63 eV, against a bar of 0.50 and 1.60 for predicting no change"}}, "known_limit": "Against 12 measured cases on GaN and SiC, ten of this method's conduction edges were within about 0.8 eV, as often high as low. MgO's was about 3 eV too low, and that of an oxide of Al and Ti 1.5 eV too high. So a change in the barrier for electrons between insulators was no better than predicting none.", "caveats": ["By our own rule, a cell is partly crystallised if its cations' strongest Bragg peak is over half a perfect crystal's. Glassy ones have 0.15 to 0.4 of it, and some lie between.", "The hybrid's gaps of these glasses can miss those of real films by about 2 eV either way. Silica's is 9.9 eV against a measured 8.9 (Afanas'ev and Stesmans, 2000), and MgO's barriers on GaN are 2.3 eV for holes and 0.1 for electrons, against a measured 1.2 and 2.8 (Supardan and colleagues, 2019)."], "quench_ps": 13.8, "partly_crystallised": false, "strongest_bragg_peak_of_the_cations": 0.365, "barriers_ev": {"electrons": 0.785, "holes": 1.364}, "r2scan_gap_at_one_k_point_ev": 2.305, "largest_force_left_ev_angstrom": 0.108, "structure_from_learned_potential": {"lattice_angstrom": [[9.567, 5.524, 0.0], [-9.567, 5.524, 0.0], [0.0, 0.0, 47.749]], "sites_fractional": [["Ga", 0.9968, 0.4991, 0.5883], ["Ga", 0.1647, 0.8323, 0.5863], ["Ga", 0.9976, 0.9979, 0.587], ["Ga", 0.163, 0.3317, 0.5872], ["Ga", 0.331, 0.6646, 0.5878], ["Ga", 0.3296, 0.1668, 0.5859], ["Ga", 0.5032, 0.5002, 0.5882], ["Ga", 0.6649, 0.8362, 0.5873], ["Ga", 0.4956, 0.9956, 0.586], ["Ga", 0.6591, 0.3271, 0.5879], ["Ga", 0.8295, 0.6687, 0.5864], ["Ga", 0.8332, 0.1679, 0.589], ["N", 0.1647, 0.6634, 0.5743], ["N", 0.3302, 0.9989, 0.5734], ["N", 0.1633, 0.1654, 0.5737], ["N", 0.3336, 0.4979, 0.5755], ["N", 0.4962, 0.8305, 0.5736], ["N", 0.498, 0.333, 0.5737], ["N", 0.6644, 0.67, 0.5739], ["N", 0.8318, 0.0015, 0.5745], ["N", 0.6653, 0.1629, 0.5744], ["N", 0.8271, 0.497, 0.5751], ["N", 0.9981, 0.8336, 0.5733], ["N", 0.9973, 0.3348, 0.5743], ["Ga", 0.1664, 0.6658, 0.5333], ["Ga", 0.3329, 0.9998, 0.5328], ["Ga", 0.1662, 0.1664, 0.533], ["Ga", 0.3337, 0.4997, 0.5338], ["Ga", 0.4995, 0.8328, 0.533], ["Ga", 0.5003, 0.3337, 0.5331], ["Ga", 0.6662, 0.6672, 0.5331], ["Ga", 0.8331, 0.0005, 0.5335], ["Ga", 0.6672, 0.1664, 0.5334], ["Ga", 0.8325, 0.4993, 0.5337], ["Ga", 0.9998, 0.8337, 0.5328], ["Ga", 0.9993, 0.3335, 0.5335], ["N", 0.0, 0.5, 0.5198], ["N", 0.1667, 0.8333, 0.5198], ["N", 0.0, 0.0, 0.5198], ["N", 0.1667, 0.3333, 0.5198], ["N", 0.3333, 0.6667, 0.5198], ["N", 0.3333, 0.1667, 0.5198], ["N", 0.5, 0.5, 0.5198], ["N", 0.6667, 0.8333, 0.5198], ["N", 0.5, 0.0, 0.5198], ["N", 0.6667, 0.3333, 0.5198], ["N", 0.8333, 0.6667, 0.5198], ["N", 0.8333, 0.1667, 0.5198], ["Ga", 0.0, 0.5, 0.4788], ["Ga", 0.1667, 0.8333, 0.4788], ["Ga", 0.0, 0.0, 0.4788], ["Ga", 0.1667, 0.3333, 0.4788], ["Ga", 0.3333, 0.6667, 0.4788], ["Ga", 0.3333, 0.1667, 0.4788], ["Ga", 0.5, 0.5, 0.4788], ["Ga", 0.6667, 0.8333, 0.4788], ["Ga", 0.5, 0.0, 0.4788], ["Ga", 0.6667, 0.3333, 0.4788], ["Ga", 0.8333, 0.6667, 0.4788], ["Ga", 0.8333, 0.1667, 0.4788], ["N", 0.1667, 0.6667, 0.4654], ["N", 0.3333, 1.0, 0.4654], ["N", 0.1667, 0.1667, 0.4654], ["N", 0.3333, 0.5, 0.4654], ["N", 0.5, 0.8333, 0.4654], ["N", 0.5, 0.3333, 0.4654], ["N", 0.6667, 0.6667, 0.4654], ["N", 0.8333, 1.0, 0.4654], ["N", 0.6667, 0.1667, 0.4654], ["N", 0.8333, 0.5, 0.4654], ["N", 0.0, 0.8333, 0.4654], ["N", 1.0, 0.3333, 0.4654], ["Ga", 0.1667, 0.6667, 0.4244], ["Ga", 0.3333, 1.0, 0.4244], ["Ga", 0.1667, 0.1667, 0.4244], ["Ga", 0.3333, 0.5, 0.4244], ["Ga", 0.5, 0.8333, 0.4244], ["Ga", 0.5, 0.3333, 0.4244], ["Ga", 0.6667, 0.6667, 0.4244], ["Ga", 0.8333, 1.0, 0.4244], ["Ga", 0.6667, 0.1667, 0.4244], ["Ga", 0.8333, 0.5, 0.4244], ["Ga", 0.0, 0.8333, 0.4244], ["Ga", 1.0, 0.3333, 0.4244], ["N", 0.0, 0.5, 0.411], ["N", 0.1667, 0.8333, 0.411], ["N", 0.0, 0.0, 0.411], ["N", 0.1667, 0.3333, 0.411], ["N", 0.3333, 0.6667, 0.411], ["N", 0.3333, 0.1667, 0.411], ["N", 0.5, 0.5, 0.411], ["N", 0.6667, 0.8333, 0.411], ["N", 0.5, 0.0, 0.411], ["N", 0.6667, 0.3333, 0.411], ["N", 0.8333, 0.6667, 0.411], ["N", 0.8333, 0.1667, 0.411], ["Ga", 0.0, 0.5, 0.37], ["Ga", 0.1667, 0.8333, 0.37], ["Ga", 0.0, 0.0, 0.37], ["Ga", 0.1667, 0.3333, 0.37], ["Ga", 0.3333, 0.6667, 0.37], ["Ga", 0.3333, 0.1667, 0.37], ["Ga", 0.5, 0.5, 0.37], ["Ga", 0.6667, 0.8333, 0.37], ["Ga", 0.5, 0.0, 0.37], ["Ga", 0.6667, 0.3333, 0.37], ["Ga", 0.8333, 0.6667, 0.37], ["Ga", 0.8333, 0.1667, 0.37], ["N", 0.1667, 0.6667, 0.3566], ["N", 0.3333, 1.0, 0.3566], ["N", 0.1667, 0.1667, 0.3566], ["N", 0.3333, 0.5, 0.3566], ["N", 0.5, 0.8333, 0.3566], ["N", 0.5, 0.3333, 0.3566], ["N", 0.6667, 0.6667, 0.3566], ["N", 0.8333, 1.0, 0.3566], ["N", 0.6667, 0.1667, 0.3566], ["N", 0.8333, 0.5, 0.3566], ["N", 0.0, 0.8333, 0.3566], ["N", 1.0, 0.3333, 0.3566], ["H", 0.3333, 1.0, 0.3353], ["H", 0.1667, 0.1667, 0.3353], ["H", 0.3333, 0.5, 0.3353], ["H", 0.5, 0.8333, 0.3353], ["H", 0.6667, 0.6667, 0.3353], ["H", 0.6667, 0.1667, 0.3353], ["H", 0.8333, 0.5, 0.3353], ["H", 0.0, 0.8333, 0.3353], ["H", 1.0, 0.3333, 0.3353], ["Ga", 0.9961, 0.5001, 0.0012], ["Ga", 0.1665, 0.835, 0.9993], ["Ga", 0.0028, 0.9998, 0.9988], ["Ga", 0.1651, 0.3311, 0.9999], ["Ga", 0.3332, 0.6677, 0.0006], ["Ga", 0.3352, 0.1691, 0.0012], ["Ga", 0.4991, 0.497, 0.9998], ["Ga", 0.6688, 0.8345, 0.0009], ["Ga", 0.5005, 0.0021, 0.9988], ["Ga", 0.6674, 0.3283, 0.9997], ["Ga", 0.8278, 0.6631, 0.9993], ["Ga", 0.8335, 0.1636, 0.0008], ["N", 0.1658, 0.6676, 0.0132], ["N", 0.3337, 0.0008, 0.0133], ["N", 0.1662, 0.1676, 0.0136], ["N", 0.3328, 0.4992, 0.0128], ["N", 0.4998, 0.8334, 0.0127], ["N", 0.5043, 0.3352, 0.0137], ["N", 0.663, 0.6647, 0.0138], ["N", 0.8369, 0.9982, 0.0135], ["N", 0.6668, 0.1631, 0.0144], ["N", 0.8312, 0.4991, 0.0135], ["N", 0.9965, 0.8297, 0.0126], ["N", 0.9996, 0.3337, 0.0133], ["Ga", 0.1666, 0.6673, 0.0543], ["Ga", 0.3338, 0.0, 0.0541], ["Ga", 0.1663, 0.1666, 0.0543], ["Ga", 0.3336, 0.4998, 0.0541], ["Ga", 0.5002, 0.8339, 0.0541], ["Ga", 0.5012, 0.334, 0.0544], ["Ga", 0.6663, 0.6661, 0.0543], ["Ga", 0.8344, 0.9998, 0.0543], ["Ga", 0.6665, 0.1661, 0.0545], ["Ga", 0.8327, 0.4999, 0.0543], ["Ga", 0.9994, 0.8328, 0.0537], ["Ga", 1.0, 0.3333, 0.0543], ["N", 0.0, 0.5, 0.0678], ["N", 0.1667, 0.8333, 0.0678], ["N", 0.0, 0.0, 0.0678], ["N", 0.1667, 0.3333, 0.0678], ["N", 0.3333, 0.6667, 0.0678], ["N", 0.3333, 0.1667, 0.0678], ["N", 0.5, 0.5, 0.0678], ["N", 0.6667, 0.8333, 0.0678], ["N", 0.5, 0.0, 0.0678], ["N", 0.6667, 0.3333, 0.0678], ["N", 0.8333, 0.6667, 0.0678], ["N", 0.8333, 0.1667, 0.0678], ["Ga", 0.0, 0.5, 0.1088], ["Ga", 0.1667, 0.8333, 0.1088], ["Ga", 0.0, 0.0, 0.1088], ["Ga", 0.1667, 0.3333, 0.1088], ["Ga", 0.3333, 0.6667, 0.1088], ["Ga", 0.3333, 0.1667, 0.1088], ["Ga", 0.5, 0.5, 0.1088], ["Ga", 0.6667, 0.8333, 0.1088], ["Ga", 0.5, 0.0, 0.1088], ["Ga", 0.6667, 0.3333, 0.1088], ["Ga", 0.8333, 0.6667, 0.1088], ["Ga", 0.8333, 0.1667, 0.1088], ["N", 0.1667, 0.6667, 0.1222], ["N", 0.3333, 1.0, 0.1222], ["N", 0.1667, 0.1667, 0.1222], ["N", 0.3333, 0.5, 0.1222], ["N", 0.5, 0.8333, 0.1222], ["N", 0.5, 0.3333, 0.1222], ["N", 0.6667, 0.6667, 0.1222], ["N", 0.8333, 1.0, 0.1222], ["N", 0.6667, 0.1667, 0.1222], ["N", 0.8333, 0.5, 0.1222], ["N", 0.0, 0.8333, 0.1222], ["N", 1.0, 0.3333, 0.1222], ["Ga", 0.1667, 0.6667, 0.1632], ["Ga", 0.3333, 1.0, 0.1632], ["Ga", 0.1667, 0.1667, 0.1632], ["Ga", 0.3333, 0.5, 0.1632], ["Ga", 0.5, 0.8333, 0.1632], ["Ga", 0.5, 0.3333, 0.1632], ["Ga", 0.6667, 0.6667, 0.1632], ["Ga", 0.8333, 1.0, 0.1632], ["Ga", 0.6667, 0.1667, 0.1632], ["Ga", 0.8333, 0.5, 0.1632], ["Ga", 0.0, 0.8333, 0.1632], ["Ga", 1.0, 0.3333, 0.1632], ["N", 0.0, 0.5, 0.1766], ["N", 0.1667, 0.8333, 0.1766], ["N", 0.0, 0.0, 0.1766], ["N", 0.1667, 0.3333, 0.1766], ["N", 0.3333, 0.6667, 0.1766], ["N", 0.3333, 0.1667, 0.1766], ["N", 0.5, 0.5, 0.1766], ["N", 0.6667, 0.8333, 0.1766], ["N", 0.5, 0.0, 0.1766], ["N", 0.6667, 0.3333, 0.1766], ["N", 0.8333, 0.6667, 0.1766], ["N", 0.8333, 0.1667, 0.1766], ["Ga", 0.0, 0.5, 0.2176], ["Ga", 0.1667, 0.8333, 0.2176], ["Ga", 0.0, 0.0, 0.2176], ["Ga", 0.1667, 0.3333, 0.2176], ["Ga", 0.3333, 0.6667, 0.2176], ["Ga", 0.3333, 0.1667, 0.2176], ["Ga", 0.5, 0.5, 0.2176], ["Ga", 0.6667, 0.8333, 0.2176], ["Ga", 0.5, 0.0, 0.2176], ["Ga", 0.6667, 0.3333, 0.2176], ["Ga", 0.8333, 0.6667, 0.2176], ["Ga", 0.8333, 0.1667, 0.2176], ["N", 0.1667, 0.6667, 0.231], ["N", 0.3333, 1.0, 0.231], ["N", 0.1667, 0.1667, 0.231], ["N", 0.3333, 0.5, 0.231], ["N", 0.5, 0.8333, 0.231], ["N", 0.5, 0.3333, 0.231], ["N", 0.6667, 0.6667, 0.231], ["N", 0.8333, 1.0, 0.231], ["N", 0.6667, 0.1667, 0.231], ["N", 0.8333, 0.5, 0.231], ["N", 0.0, 0.8333, 0.231], ["N", 1.0, 0.3333, 0.231], ["H", 0.3333, 1.0, 0.2523], ["H", 0.1667, 0.1667, 0.2523], ["H", 0.3333, 0.5, 0.2523], ["H", 0.5, 0.8333, 0.2523], ["H", 0.6667, 0.6667, 0.2523], ["H", 0.6667, 0.1667, 0.2523], ["H", 0.8333, 0.5, 0.2523], ["H", 0.0, 0.8333, 0.2523], ["H", 1.0, 0.3333, 0.2523], ["O", 0.038, 0.8951, 0.8026], ["Nb", 0.6526, 0.5618, 0.659], ["O", 0.5313, 0.6112, 0.8628], ["Y", 0.9903, 0.6902, 0.8189], ["O", 0.8553, 0.1023, 0.6824], ["O", 0.2576, 0.4717, 0.8509], ["O", 0.3422, 0.1667, 0.6245], ["Nb", 0.4972, 0.7773, 0.6504], ["O", 0.8408, 0.6923, 0.625], ["O", 0.6769, 0.8187, 0.962], ["O", 0.3497, 0.6726, 0.6268], ["O", 0.0367, 0.7268, 0.6804], ["O", 0.4626, 0.8763, 0.6806], ["O", 0.4522, 0.4725, 0.7255], ["Nb", 0.7853, 0.0362, 0.7179], ["O", 0.176, 0.4347, 0.7904], ["O", 0.9843, 0.6171, 0.901], ["O", 0.5079, 0.689, 0.9172], ["Nb", 0.2469, 0.5686, 0.8203], ["O", 0.6801, 0.8421, 0.7166], ["O", 0.8226, 0.307, 0.9169], ["O", 0.1345, 0.6284, 0.8398], ["O", 0.6253, 0.0223, 0.9125], ["Nb", 0.4591, 0.0139, 0.7044], ["O", 0.628, 0.2734, 0.6256], ["O", 0.1303, 0.5007, 0.7406], ["Nb", 0.9409, 0.9543, 0.7814], ["O", 0.8323, 0.1399, 0.9628], ["O", 0.2688, 0.1236, 0.9131], ["O", 0.7847, 0.9208, 0.7991], ["O", 0.7926, 0.5046, 0.6608], ["O", 0.7478, 0.3871, 0.719], ["O", 0.9164, 0.0498, 0.7436], ["O", 0.0008, 0.5082, 0.9611], ["O", 0.0223, 0.6486, 0.7292], ["O", 0.4975, 0.5012, 0.9594], ["O", 0.4442, 0.1882, 0.7222], ["O", 0.5932, 0.6663, 0.7697], ["Nb", 0.1534, 0.7155, 0.8828], ["O", 0.9808, 0.5075, 0.6274], ["O", 0.5956, 0.1611, 0.6752], ["O", 0.7861, 0.6341, 0.9614], ["O", 0.307, 0.8886, 0.7279], ["Nb", 0.7083, 0.1599, 0.9396], ["O", 0.9694, 0.404, 0.6897], ["O", 0.5998, 0.409, 0.7636], ["O", 0.8941, 0.793, 0.7544], ["O", 0.3406, 0.4143, 0.9076], ["Nb", 0.2179, 0.7011, 0.7463], ["Nb", 0.9207, 0.7509, 0.7101], ["O", 0.3104, 0.6615, 0.9607], ["Y", 0.2228, 0.134, 0.7067], ["Nb", 0.6384, 0.6652, 0.9406], ["O", 0.1343, 0.3058, 0.6251], ["Nb", 0.9378, 0.438, 0.7245], ["O", 0.9961, 0.8694, 0.9109], ["O", 0.8379, 0.5998, 0.8537], ["O", 0.555, 0.5085, 0.6253], ["O", 0.2475, 0.8563, 0.9092], ["Nb", 0.1396, 0.962, 0.9352], ["O", 0.3496, 0.7292, 0.8797], ["O", 0.1335, 0.8034, 0.624], ["Nb", 0.7606, 0.5943, 0.7701], ["O", 0.8023, 0.7317, 0.68], ["O", 0.5166, 0.0088, 0.9608], ["O", 0.7203, 0.6053, 0.7269], ["O", 0.464, 0.9771, 0.6252], ["O", 0.1349, 0.1911, 0.6746], ["O", 0.1641, 0.3541, 0.9607], ["O", 0.8117, 0.834, 0.8591], ["O", 0.0818, 0.8114, 0.8616], ["O", 0.6267, 0.061, 0.7248], ["Nb", 0.4581, 0.1214, 0.6443], ["O", 0.3341, 0.0447, 0.6771], ["O", 0.046, 0.0106, 0.9612], ["O", 0.6466, 0.8531, 0.6259], ["O", 0.2027, 0.7122, 0.783], ["O", 0.5317, 0.6552, 0.6702], ["Y", 0.801, 0.3101, 0.657], ["O", 0.3507, 0.2068, 0.964], ["Nb", 0.5401, 0.6636, 0.7345], ["Y", 0.6455, 0.7418, 0.826], ["O", 0.3934, 0.7031, 0.7385], ["O", 0.4277, 0.6978, 0.8154], ["O", 0.0553, 0.1557, 0.788], ["O", 0.7349, 0.6427, 0.9088], ["O", 0.1894, 0.2696, 0.7372], ["Nb", 0.5698, 0.3833, 0.7245], ["O", 0.5477, 0.4104, 0.682], ["O", 0.7634, 0.6556, 0.8062], ["O", 0.8526, 0.184, 0.6281], ["O", 0.8925, 0.5481, 0.7785], ["O", 0.6909, 0.3098, 0.9625], ["Nb", 0.9806, 0.6685, 0.644], ["O", 0.5655, 0.3516, 0.9178], ["O", 0.0366, 0.9368, 0.7108], ["O", 0.1719, 0.5329, 0.9077], ["Nb", 0.3823, 0.5713, 0.8836], ["Y", 0.4354, 0.8503, 0.9259], ["Nb", 0.8778, 0.7397, 0.8787], ["O", 0.1786, 0.8551, 0.9611], ["Nb", 0.393, 0.2999, 0.9292], ["O", 0.9059, 0.2709, 0.7445], ["Y", 0.8029, 0.4832, 0.93], ["Nb", 0.081, 0.2923, 0.7617], ["O", 0.9908, 0.0099, 0.6259], ["Nb", 0.153, 0.5015, 0.9451], ["Nb", 0.0089, 0.1571, 0.6467]]}, "structure_after_r2scan": {"lattice_angstrom": [[9.567, 5.524, 0.0], [-9.567, 5.524, 0.0], [0.0, 0.0, 47.749]], "sites_fractional": [["Ga", 0.9996, 0.5032, 0.5887], ["Ga", 0.1652, 0.8342, 0.5866], ["Ga", 0.9998, 0.9999, 0.5874], ["Ga", 0.1653, 0.3338, 0.5874], ["Ga", 0.3346, 0.6664, 0.5887], ["Ga", 0.3322, 0.1682, 0.5864], ["Ga", 0.5045, 0.5013, 0.588], ["Ga", 0.6677, 0.8381, 0.5873], ["Ga", 0.4974, 0.9971, 0.5859], ["Ga", 0.6624, 0.3287, 0.5877], ["Ga", 0.8304, 0.669, 0.5864], ["Ga", 0.8363, 0.1699, 0.5892], ["N", 0.1689, 0.6669, 0.5748], ["N", 0.3316, 0.0001, 0.5735], ["N", 0.1658, 0.1673, 0.5739], ["N", 0.3355, 0.5, 0.5755], ["N", 0.4984, 0.8317, 0.5739], ["N", 0.5004, 0.3345, 0.5738], ["N", 0.6654, 0.671, 0.5738], ["N", 0.8343, 0.0033, 0.5746], ["N", 0.6676, 0.164, 0.5744], ["N", 0.8295, 0.4987, 0.5748], ["N", 0.9985, 0.8348, 0.5734], ["N", 0.0, 0.3377, 0.5745], ["Ga", 0.167, 0.6663, 0.5337], ["Ga", 0.3329, 0.9999, 0.5329], ["Ga", 0.1664, 0.1667, 0.5332], ["Ga", 0.3338, 0.5001, 0.5339], ["Ga", 0.4996, 0.8327, 0.5331], ["Ga", 0.5004, 0.3338, 0.5332], ["Ga", 0.6664, 0.6674, 0.5331], ["Ga", 0.8335, 0.0008, 0.5336], ["Ga", 0.6675, 0.1665, 0.5335], ["Ga", 0.8329, 0.4995, 0.5337], ["Ga", 0.9998, 0.8339, 0.5329], ["Ga", 0.9997, 0.334, 0.5337], ["N", 0.0, 0.5, 0.5198], ["N", 0.1667, 0.8333, 0.5198], ["N", 0.0, 0.0, 0.5198], ["N", 0.1667, 0.3333, 0.5198], ["N", 0.3333, 0.6667, 0.5198], ["N", 0.3333, 0.1667, 0.5198], ["N", 0.5, 0.5, 0.5198], ["N", 0.6667, 0.8333, 0.5198], ["N", 0.5, 0.0, 0.5198], ["N", 0.6667, 0.3333, 0.5198], ["N", 0.8333, 0.6667, 0.5198], ["N", 0.8333, 0.1667, 0.5198], ["Ga", 0.0, 0.5, 0.4788], ["Ga", 0.1667, 0.8333, 0.4788], ["Ga", 0.0, 0.0, 0.4788], ["Ga", 0.1667, 0.3333, 0.4788], ["Ga", 0.3333, 0.6667, 0.4788], ["Ga", 0.3333, 0.1667, 0.4788], ["Ga", 0.5, 0.5, 0.4788], ["Ga", 0.6667, 0.8333, 0.4788], ["Ga", 0.5, 0.0, 0.4788], ["Ga", 0.6667, 0.3333, 0.4788], ["Ga", 0.8333, 0.6667, 0.4788], ["Ga", 0.8333, 0.1667, 0.4788], ["N", 0.1667, 0.6667, 0.4654], ["N", 0.3333, 1.0, 0.4654], ["N", 0.1667, 0.1667, 0.4654], ["N", 0.3333, 0.5, 0.4654], ["N", 0.5, 0.8333, 0.4654], ["N", 0.5, 0.3333, 0.4654], ["N", 0.6667, 0.6667, 0.4654], ["N", 0.8333, 1.0, 0.4654], ["N", 0.6667, 0.1667, 0.4654], ["N", 0.8333, 0.5, 0.4654], ["N", 0.0, 0.8333, 0.4654], ["N", 1.0, 0.3333, 0.4654], ["Ga", 0.1667, 0.6667, 0.4244], ["Ga", 0.3333, 1.0, 0.4244], ["Ga", 0.1667, 0.1667, 0.4244], ["Ga", 0.3333, 0.5, 0.4244], ["Ga", 0.5, 0.8333, 0.4244], ["Ga", 0.5, 0.3333, 0.4244], ["Ga", 0.6667, 0.6667, 0.4244], ["Ga", 0.8333, 1.0, 0.4244], ["Ga", 0.6667, 0.1667, 0.4244], ["Ga", 0.8333, 0.5, 0.4244], ["Ga", 0.0, 0.8333, 0.4244], ["Ga", 1.0, 0.3333, 0.4244], ["N", 0.0, 0.5, 0.411], ["N", 0.1667, 0.8333, 0.411], ["N", 0.0, 0.0, 0.411], ["N", 0.1667, 0.3333, 0.411], ["N", 0.3333, 0.6667, 0.411], ["N", 0.3333, 0.1667, 0.411], ["N", 0.5, 0.5, 0.411], ["N", 0.6667, 0.8333, 0.411], ["N", 0.5, 0.0, 0.411], ["N", 0.6667, 0.3333, 0.411], ["N", 0.8333, 0.6667, 0.411], ["N", 0.8333, 0.1667, 0.411], ["Ga", 0.0, 0.5, 0.37], ["Ga", 0.1667, 0.8333, 0.37], ["Ga", 0.0, 0.0, 0.37], ["Ga", 0.1667, 0.3333, 0.37], ["Ga", 0.3333, 0.6667, 0.37], ["Ga", 0.3333, 0.1667, 0.37], ["Ga", 0.5, 0.5, 0.37], ["Ga", 0.6667, 0.8333, 0.37], ["Ga", 0.5, 0.0, 0.37], ["Ga", 0.6667, 0.3333, 0.37], ["Ga", 0.8333, 0.6667, 0.37], ["Ga", 0.8333, 0.1667, 0.37], ["N", 0.1667, 0.6667, 0.3566], ["N", 0.3333, 1.0, 0.3566], ["N", 0.1667, 0.1667, 0.3566], ["N", 0.3333, 0.5, 0.3566], ["N", 0.5, 0.8333, 0.3566], ["N", 0.5, 0.3333, 0.3566], ["N", 0.6667, 0.6667, 0.3566], ["N", 0.8333, 1.0, 0.3566], ["N", 0.6667, 0.1667, 0.3566], ["N", 0.8333, 0.5, 0.3566], ["N", 0.0, 0.8333, 0.3566], ["N", 1.0, 0.3333, 0.3566], ["H", 0.3333, 1.0, 0.3353], ["H", 0.1667, 0.1667, 0.3353], ["H", 0.3333, 0.5, 0.3353], ["H", 0.5, 0.8333, 0.3353], ["H", 0.6667, 0.6667, 0.3353], ["H", 0.6667, 0.1667, 0.3353], ["H", 0.8333, 0.5, 0.3353], ["H", 0.0, 0.8333, 0.3353], ["H", 1.0, 0.3333, 0.3353], ["Ga", 0.9971, 0.4999, 0.0012], ["Ga", 0.1673, 0.8352, 0.9996], ["Ga", 0.0033, 0.9999, 0.999], ["Ga", 0.1658, 0.3315, 0.0], ["Ga", 0.3334, 0.6675, 0.0006], ["Ga", 0.3349, 0.1681, 0.0005], ["Ga", 0.4995, 0.4968, 0.9998], ["Ga", 0.6688, 0.8334, 0.0009], ["Ga", 0.5015, 0.0022, 0.9987], ["Ga", 0.6686, 0.3279, 0.9996], ["Ga", 0.8281, 0.6625, 0.9996], ["Ga", 0.8341, 0.1632, 0.001], ["N", 0.1665, 0.6675, 0.0133], ["N", 0.3349, 0.0012, 0.0133], ["N", 0.1673, 0.1679, 0.0135], ["N", 0.3337, 0.4996, 0.0129], ["N", 0.5003, 0.8333, 0.0128], ["N", 0.504, 0.3339, 0.0131], ["N", 0.6632, 0.6639, 0.0139], ["N", 0.8368, 0.9974, 0.0135], ["N", 0.6678, 0.1631, 0.0143], ["N", 0.832, 0.4986, 0.0136], ["N", 0.9972, 0.8299, 0.0127], ["N", 0.0003, 0.3336, 0.0134], ["Ga", 0.1666, 0.6673, 0.0543], ["Ga", 0.334, 0.0003, 0.054], ["Ga", 0.1666, 0.1668, 0.0543], ["Ga", 0.3336, 0.4999, 0.0541], ["Ga", 0.5002, 0.834, 0.054], ["Ga", 0.501, 0.3336, 0.0541], ["Ga", 0.6662, 0.6661, 0.0544], ["Ga", 0.8343, 0.9996, 0.0543], ["Ga", 0.6664, 0.1661, 0.0544], ["Ga", 0.8328, 0.4998, 0.0543], ["Ga", 0.9994, 0.8328, 0.0537], ["Ga", 0.0, 0.3333, 0.0543], ["N", 0.0, 0.5, 0.0678], ["N", 0.1667, 0.8333, 0.0678], ["N", 0.0, 0.0, 0.0678], ["N", 0.1667, 0.3333, 0.0678], ["N", 0.3333, 0.6667, 0.0678], ["N", 0.3333, 0.1667, 0.0678], ["N", 0.5, 0.5, 0.0678], ["N", 0.6667, 0.8333, 0.0678], ["N", 0.5, 0.0, 0.0678], ["N", 0.6667, 0.3333, 0.0678], ["N", 0.8333, 0.6667, 0.0678], ["N", 0.8333, 0.1667, 0.0678], ["Ga", 0.0, 0.5, 0.1088], ["Ga", 0.1667, 0.8333, 0.1088], ["Ga", 0.0, 0.0, 0.1088], ["Ga", 0.1667, 0.3333, 0.1088], ["Ga", 0.3333, 0.6667, 0.1088], ["Ga", 0.3333, 0.1667, 0.1088], ["Ga", 0.5, 0.5, 0.1088], ["Ga", 0.6667, 0.8333, 0.1088], ["Ga", 0.5, 0.0, 0.1088], ["Ga", 0.6667, 0.3333, 0.1088], ["Ga", 0.8333, 0.6667, 0.1088], ["Ga", 0.8333, 0.1667, 0.1088], ["N", 0.1667, 0.6667, 0.1222], ["N", 0.3333, 1.0, 0.1222], ["N", 0.1667, 0.1667, 0.1222], ["N", 0.3333, 0.5, 0.1222], ["N", 0.5, 0.8333, 0.1222], ["N", 0.5, 0.3333, 0.1222], ["N", 0.6667, 0.6667, 0.1222], ["N", 0.8333, 1.0, 0.1222], ["N", 0.6667, 0.1667, 0.1222], ["N", 0.8333, 0.5, 0.1222], ["N", 0.0, 0.8333, 0.1222], ["N", 1.0, 0.3333, 0.1222], ["Ga", 0.1667, 0.6667, 0.1632], ["Ga", 0.3333, 1.0, 0.1632], ["Ga", 0.1667, 0.1667, 0.1632], ["Ga", 0.3333, 0.5, 0.1632], ["Ga", 0.5, 0.8333, 0.1632], ["Ga", 0.5, 0.3333, 0.1632], ["Ga", 0.6667, 0.6667, 0.1632], ["Ga", 0.8333, 1.0, 0.1632], ["Ga", 0.6667, 0.1667, 0.1632], ["Ga", 0.8333, 0.5, 0.1632], ["Ga", 0.0, 0.8333, 0.1632], ["Ga", 1.0, 0.3333, 0.1632], ["N", 0.0, 0.5, 0.1766], ["N", 0.1667, 0.8333, 0.1766], ["N", 0.0, 0.0, 0.1766], ["N", 0.1667, 0.3333, 0.1766], ["N", 0.3333, 0.6667, 0.1766], ["N", 0.3333, 0.1667, 0.1766], ["N", 0.5, 0.5, 0.1766], ["N", 0.6667, 0.8333, 0.1766], ["N", 0.5, 0.0, 0.1766], ["N", 0.6667, 0.3333, 0.1766], ["N", 0.8333, 0.6667, 0.1766], ["N", 0.8333, 0.1667, 0.1766], ["Ga", 0.0, 0.5, 0.2176], ["Ga", 0.1667, 0.8333, 0.2176], ["Ga", 0.0, 0.0, 0.2176], ["Ga", 0.1667, 0.3333, 0.2176], ["Ga", 0.3333, 0.6667, 0.2176], ["Ga", 0.3333, 0.1667, 0.2176], ["Ga", 0.5, 0.5, 0.2176], ["Ga", 0.6667, 0.8333, 0.2176], ["Ga", 0.5, 0.0, 0.2176], ["Ga", 0.6667, 0.3333, 0.2176], ["Ga", 0.8333, 0.6667, 0.2176], ["Ga", 0.8333, 0.1667, 0.2176], ["N", 0.1667, 0.6667, 0.231], ["N", 0.3333, 1.0, 0.231], ["N", 0.1667, 0.1667, 0.231], ["N", 0.3333, 0.5, 0.231], ["N", 0.5, 0.8333, 0.231], ["N", 0.5, 0.3333, 0.231], ["N", 0.6667, 0.6667, 0.231], ["N", 0.8333, 1.0, 0.231], ["N", 0.6667, 0.1667, 0.231], ["N", 0.8333, 0.5, 0.231], ["N", 0.0, 0.8333, 0.231], ["N", 1.0, 0.3333, 0.231], ["H", 0.3333, 1.0, 0.2523], ["H", 0.1667, 0.1667, 0.2523], ["H", 0.3333, 0.5, 0.2523], ["H", 0.5, 0.8333, 0.2523], ["H", 0.6667, 0.6667, 0.2523], ["H", 0.6667, 0.1667, 0.2523], ["H", 0.8333, 0.5, 0.2523], ["H", 0.0, 0.8333, 0.2523], ["H", 1.0, 0.3333, 0.2523], ["O", 0.0484, 0.8917, 0.8038], ["Nb", 0.6644, 0.5677, 0.657], ["O", 0.5372, 0.6112, 0.863], ["Y", 0.9906, 0.6863, 0.8215], ["O", 0.8733, 0.1192, 0.6826], ["O", 0.261, 0.4712, 0.8505], ["O", 0.3499, 0.1685, 0.6247], ["Nb", 0.5109, 0.7775, 0.6512], ["O", 0.8307, 0.6868, 0.6248], ["O", 0.6714, 0.8129, 0.9622], ["O", 0.3626, 0.6735, 0.6278], ["O", 0.0655, 0.7246, 0.6809], ["O", 0.4812, 0.8811, 0.6798], ["O", 0.4803, 0.4745, 0.7235], ["Nb", 0.8117, 0.0542, 0.7184], ["O", 0.1668, 0.4248, 0.7903], ["O", 0.9933, 0.6193, 0.9022], ["O", 0.5099, 0.6843, 0.9174], ["Nb", 0.2522, 0.5656, 0.8188], ["O", 0.7154, 0.8598, 0.7164], ["O", 0.8264, 0.3081, 0.9171], ["O", 0.1475, 0.6336, 0.8388], ["O", 0.6324, 0.0228, 0.9124], ["Nb", 0.4787, 0.0207, 0.7044], ["O", 0.6374, 0.2799, 0.6256], ["O", 0.1516, 0.4985, 0.7385], ["Nb", 0.9584, 0.9557, 0.782], ["O", 0.836, 0.1414, 0.963], ["O", 0.2723, 0.1257, 0.9117], ["O", 0.8002, 0.9224, 0.799], ["O", 0.8037, 0.5081, 0.6607], ["O", 0.778, 0.3935, 0.7145], ["O", 0.9446, 0.0625, 0.7445], ["O", 0.0045, 0.5088, 0.9613], ["O", 0.0437, 0.6494, 0.7293], ["O", 0.497, 0.4947, 0.9596], ["O", 0.4701, 0.1946, 0.7216], ["O", 0.6173, 0.6725, 0.7656], ["Nb", 0.1632, 0.7168, 0.8837], ["O", 0.9863, 0.5206, 0.6272], ["O", 0.6092, 0.1626, 0.6745], ["O", 0.7852, 0.631, 0.9621], ["O", 0.3296, 0.8906, 0.7273], ["Nb", 0.7127, 0.1605, 0.9396], ["O", 0.0039, 0.4179, 0.6849], ["O", 0.6326, 0.4158, 0.7607], ["O", 0.9163, 0.7992, 0.7536], ["O", 0.3432, 0.4132, 0.9077], ["Nb", 0.2439, 0.6992, 0.7444], ["Nb", 0.9521, 0.7589, 0.7093], ["O", 0.3106, 0.6608, 0.9608], ["Y", 0.2483, 0.148, 0.706], ["Nb", 0.6381, 0.6606, 0.9408], ["O", 0.1466, 0.3165, 0.6256], ["Nb", 0.9687, 0.4439, 0.7199], ["O", 0.0061, 0.872, 0.9122], ["O", 0.8379, 0.6011, 0.8557], ["O", 0.5511, 0.5122, 0.6256], ["O", 0.257, 0.8569, 0.9097], ["Nb", 0.1474, 0.9712, 0.9366], ["O", 0.3583, 0.7306, 0.8796], ["O", 0.1276, 0.8119, 0.6241], ["Nb", 0.7842, 0.6044, 0.7692], ["O", 0.8472, 0.7429, 0.6765], ["O", 0.5217, 0.0085, 0.9608], ["O", 0.7483, 0.6135, 0.724], ["O", 0.4704, 0.98, 0.625], ["O", 0.1458, 0.1949, 0.6751], ["O", 0.1688, 0.3574, 0.9609], ["O", 0.8209, 0.8403, 0.8604], ["O", 0.0865, 0.8104, 0.8628], ["O", 0.6442, 0.0639, 0.7248], ["Nb", 0.4687, 0.1256, 0.6442], ["O", 0.3492, 0.0494, 0.6773], ["O", 0.0432, 0.0118, 0.9613], ["O", 0.6557, 0.8575, 0.6262], ["O", 0.2369, 0.7067, 0.7811], ["O", 0.5632, 0.6677, 0.6728], ["Y", 0.8129, 0.317, 0.6567], ["O", 0.3385, 0.1876, 0.9626], ["Nb", 0.5692, 0.6707, 0.7303], ["Y", 0.6583, 0.7447, 0.8266], ["O", 0.4175, 0.7021, 0.7342], ["O", 0.437, 0.682, 0.8142], ["O", 0.077, 0.155, 0.7887], ["O", 0.7415, 0.6448, 0.9096], ["O", 0.2177, 0.2757, 0.7389], ["Nb", 0.5995, 0.3905, 0.7219], ["O", 0.5629, 0.4114, 0.6795], ["O", 0.7692, 0.6537, 0.8055], ["O", 0.8624, 0.1896, 0.6279], ["O", 0.916, 0.5628, 0.7799], ["O", 0.6936, 0.3094, 0.9624], ["Nb", 0.9823, 0.6776, 0.6458], ["O", 0.568, 0.3515, 0.918], ["O", 0.071, 0.9439, 0.7112], ["O", 0.1805, 0.5367, 0.9072], ["Nb", 0.3841, 0.5684, 0.8827], ["Y", 0.4453, 0.8491, 0.926], ["Nb", 0.8866, 0.7456, 0.8801], ["O", 0.1802, 0.8579, 0.9616], ["Nb", 0.3944, 0.2982, 0.9287], ["O", 0.9246, 0.2696, 0.7391], ["Y", 0.8073, 0.4845, 0.9301], ["Nb", 0.092, 0.2823, 0.7609], ["O", 0.9988, 0.0186, 0.6261], ["Nb", 0.1556, 0.5022, 0.9447], ["Nb", 0.0215, 0.1671, 0.6471]]}, "definitions": "The barrier for holes is the channel's valence edge less the insulator's, and that for electrons is the insulator's conduction edge less the channel's. By our own rule, the glass's valence edge passes over one filled level for every 20 anions, which in oxides usually puts it 0.2 to 0.7 eV under the highest, and with nitrogen can put it further. Its conduction edge passes over up to as many empty levels that are spread over fewer than ten atoms.", "run_times": ["r²SCAN and HSE06 on the channel's crystal (4 atoms): 11 s on 16 vCPUs (Intel Xeon).", "melt, quench and vibrations of the glass with PET-MAD, 6 runs (99 atoms): 2,454 to 2,585 s each on 4 vCPUs (AMD EPYC).", "r²SCAN relaxation of the glass in the DFT code, 6 runs (99 atoms): 217 to 1,347 s each on 16 vCPUs (AMD EPYC, Intel Xeon).", "levels of the glass in the DFT code, once with HSE06 and twice with dielectric-dependent PBE0, 6 runs (99 atoms): 314 to 1,065 s each on 16 vCPUs (AMD EPYC, Intel Xeon).", "melt and quench of the insulator on the channel with PET-MAD, 10 runs (276 atoms): 580 to 2,749 s each on 16 vCPUs (AMD EPYC, Intel Xeon).", "r²SCAN relaxation of the stack in the DFT code, 10 runs (366 atoms): 575 to 932 s each on 16 vCPUs (Intel Xeon)."]}